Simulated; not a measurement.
{"material": "amorphous SiO₂/largely crystalline HfO₂ with an oxide layer of 75% Lu and 25% Pm", "family": "dipole layers between amorphous silica and largely crystalline hafnia", "design": {"dopant": "Pm", "codopant": "Lu", "share": 75}, "added_cations_1e14_per_cm2": {"Lu": 5.44, "Pm": 1.81}, "method": "Learned potentials made this structure. NEP89 quenched the two films, and PET-MAD relaxed them, and then, with every mass set to 25 u, melted the middle of the stack at 5000 K, held it at 3200 K for 4.5 ps, cooled it to 1400 K in 9 ps and then to 100 K, and relaxed it. r²SCAN in our DFT code at 500 eV (PAW, Γ point, dipole correction) then relaxed it for up to 12 steps, towards 0.12 eV/Å. Atoms tagged 0 stayed where the potentials put them, and those tagged 2 moved as one body. The undoped stacks' and crystalline oxides' values were calculated beforehand in our DFT code, with the same PAW files. A threshold shift is the vacuum step of a blank, which is the same stack with a layer of HfO₂, less this stack's. The learned potential is poor for open 4f shells, so it melted La in place of Pm, and only the DFT relaxation tells the two apart. There Pm is trivalent, with its 4f electrons held in the core, so their levels are left out of the gap.", "check_against_measurements": "This method missed its check: for six elements, differences between mean shifts were 0.32 V off, where 0.25 was allowed and predicting no change gives 0.44. That supports a large change's direction, and not its size. The other quantities are unchecked. No measured shift was compared for Lu. No measured shift was compared for Pm.", "limits": "There is no silicon channel, gate metal or fixed charge, and the layer was put at the interface by hand. The potentials have no explicit long-range electrostatics. PET-MAD's energies favour large dipoles more than r²SCAN's do, so it probably exaggerates differences between layers. The slab's free faces can set its gap. The melt's height is fixed by an assumed volume for each oxide, which the added thickness mostly repeats.", "note": "This is one small glass. Its step scatters from glass to glass by 0.6 to 1.2 V, depending on the layer, so only the mean of many is a prediction. A state's shares are as our DFT code divides it among the atoms, and another division would give other shares.", "caution": "Some of these results are doubtful; see the notes after them.", "zero_of_the_shifts": "The blank only adds HfO₂ to HfO₂, which should shift nothing, yet its vacuum step lies 0.26 ± 0.05 V from that of the stack with no layer, for an unknown cause. So the zero of these shifts is unsure by about that much, and those from the blank were mostly more negative than the measured ones.", "threshold_shift_of_all_cells_V": {"mean": -0.288, "standard_error": 0.068, "cells": 128, "mean_from_the_stack_with_no_layer": -0.024}, "r2SCAN": {"vacuum_step_hafnia_less_silica_eV": -1.893, "slab_gap_eV": 3.379, "highest_filled_state_shares": {"O": 0.92, "Si": 0.02, "Hf": 0.0, "Lu": 0.04, "Pm": 0.01}, "lowest_empty_state_shares": {"O": 0.39, "Si": 0.0, "Hf": 0.61, "Lu": 0.0, "Pm": 0.0}, "threshold_shift_V": 0.368, "largest_force_left_eV_per_angstrom": 0.803, "dopants": {"Lu": {"effective_coordination_number": 5.05, "oxygen_bond_angstrom": 2.183, "share_of_its_oxygens_on_Si": 0.64, "share_of_its_oxygens_on_Hf": 0.46}, "Pm": {"effective_coordination_number": 4.25, "oxygen_bond_angstrom": 2.332, "share_of_its_oxygens_on_Si": 0.75, "share_of_its_oxygens_on_Hf": 0.25}}, "Si_O_Si_bridges": 38, "oxygens_on_one_Si": 20, "O_O_bonds": 0}, "structure_from_the_learned_potentials": {"cell_angstrom": [10.5, 10.5, 29.0], "elements": "O Si Si O O O Si O O O O Si O Si Si O Si Si O O O Si Si O O O O O O O O O Si O O O Si Si O O O Si O O O O Si O Si O Si O O O O Si O O Si Si O O Si Si O O Si O Si O O O Hf O O Hf O O Hf O O O Hf Hf Hf O O Hf O O Hf O O Hf O O O Hf O O O O O O Hf Hf O O O O O O O O O O O Hf Hf O O O O O O Hf Hf O O Hf O O Hf Hf Hf O O O O Hf O Hf Hf Hf Lu O Lu Lu O Lu Lu O O O Pm Lu O O Pm O O O O O", "tags": "11011110011110101111101110110111100101000000001100000110011111001001000012212211222112212211122211111112211121121222122111212212221122222111122111111111111111111111", "positions_angstrom": [[1.702, 2.878, 9.676], [2.03, 8.304, 9.33], [0.545, 3.571, 8.796], [0.789, 2.389, 12.019], [9.95, 4.115, 9.911], [8.327, 2.721, 11.692], [3.082, 6.464, 14.724], [4.433, 6.752, 5.209], [5.133, 9.379, 5.705], [7.21, 9.278, 9.298], [4.849, 5.467, 9.437], [8.309, 6.795, 11.229], [6.912, 7.276, 11.771], [8.955, 9.348, 6.846], [2.502, 1.181, 15.535], [5.259, 4.156, 5.265], [10.347, 9.036, 11.513], [9.233, 7.618, 15.514], [9.71, 1.561, 14.034], [2.386, 5.125, 15.314], [8.717, 5.296, 11.769], [8.358, 6.497, 8.1], [3.86, 9.822, 11.239], [4.463, 5.976, 13.953], [1.994, 7.179, 13.706], [4.256, 7.725, 7.647], [8.716, 6.755, 9.655], [0.447, 9.637, 12.821], [6.817, 6.023, 8.023], [1.551, 4.871, 11.55], [9.516, 7.669, 11.939], [9.547, 6.325, 14.564], [6.142, 0.046, 9.316], [9.848, 2.943, 7.822], [9.446, 10.3, 8.06], [3.205, 9.286, 9.83], [4.066, 5.213, 5.643], [1.922, 3.331, 11.266], [5.896, 3.523, 7.676], [5.955, 1.586, 5.75], [10.474, 4.151, 5.533], [6.244, 3.152, 6.13], [1.408, 8.662, 7.883], [2.59, 8.597, 5.642], [10.284, 9.016, 5.92], [8.441, 7.936, 7.42], [8.56, 3.982, 10.748], [9.284, 10.1, 10.806], [6.064, 0.06, 6.364], [7.864, 3.404, 5.943], [1.165, 8.214, 6.35], [2.559, 4.74, 5.196], [1.379, 4.453, 7.699], [7.445, 1.091, 9.539], [3.406, 3.091, 11.861], [1.242, 4.994, 6.147], [0.971, 6.608, 6.179], [2.562, 6.76, 9.279], [0.451, 2.518, 13.585], [8.503, 10.32, 9.395], [5.236, 0.069, 10.646], [7.209, 4.218, 9.848], [9.262, 3.897, 6.608], [3.867, 6.323, 8.436], [2.921, 0.204, 12.143], [5.434, 0.229, 7.864], [4.122, 8.143, 6.048], [0.84, 8.425, 10.406], [6.134, 4.733, 8.737], [9.126, 5.378, 7.249], [7.634, 10.082, 6.207], [3.843, 5.244, 7.242], [2.192, 5.2, 19.736], [5.624, 7.616, 21.988], [5.623, 10.339, 21.794], [0.223, 2.2, 18.508], [9.124, 7.615, 21.986], [7.376, 5.129, 23.749], [5.699, 0.431, 15.512], [7.344, 0.932, 19.988], [9.126, 10.338, 21.795], [0.373, 2.688, 23.799], [9.124, 3.836, 23.376], [9.334, 4.96, 19.596], [0.463, 7.588, 18.301], [3.873, 5.13, 23.749], [9.122, 2.365, 21.986], [7.14, 7.534, 18.14], [3.873, 7.938, 23.801], [7.373, 2.688, 23.804], [9.097, 9.905, 19.724], [2.021, 1.228, 18.319], [9.292, 0.66, 18.085], [9.125, 9.085, 23.378], [0.374, 7.937, 23.8], [0.375, 10.38, 23.751], [9.052, 9.132, 14.975], [3.766, 7.755, 17.823], [0.162, 2.886, 16.662], [5.551, 0.816, 17.896], [6.047, 3.387, 18.526], [9.054, 8.36, 18.36], [3.865, 8.949, 19.612], [0.373, 5.13, 23.749], [2.124, 3.835, 23.376], [5.459, 5.025, 19.589], [7.185, 8.871, 19.823], [1.282, 0.152, 15.724], [7.374, 10.378, 23.751], [3.941, 0.952, 20.139], [0.169, 7.589, 16.331], [9.126, 5.089, 21.792], [3.681, 3.93, 19.433], [2.125, 10.338, 21.794], [5.624, 5.09, 21.793], [5.624, 2.364, 21.988], [0.429, 8.995, 19.88], [5.624, 3.836, 23.376], [7.373, 6.5, 22.275], [3.582, 7.632, 15.776], [1.927, 2.145, 14.299], [0.281, 0.96, 20.213], [2.124, 2.364, 21.986], [3.671, 0.11, 15.038], [3.874, 2.688, 23.802], [3.874, 1.249, 22.277], [7.378, 1.897, 18.178], [7.374, 7.937, 23.803], [2.123, 5.089, 21.793], [2.124, 9.085, 23.377], [0.7, 3.82, 19.588], [5.618, 8.818, 17.703], [0.373, 6.5, 22.275], [5.625, 9.086, 23.378], [0.372, 1.249, 22.276], [2.123, 7.616, 21.984], [3.874, 10.379, 23.752], [4.19, 8.586, 12.276], [0.383, 6.335, 20.152], [2.117, 10.172, 19.637], [3.897, 6.303, 20.22], [7.373, 1.25, 22.277], [3.873, 6.5, 22.275], [5.542, 10.05, 19.585], [9.658, 0.4, 15.855], [0.14, 4.056, 13.967], [0.304, 4.944, 15.973], [5.688, 7.705, 13.369], [5.379, 6.301, 18.071], [2.321, 9.377, 13.719], [3.972, 2.209, 18.338], [7.832, 7.232, 16.312], [9.86, 5.686, 17.874], [3.498, 2.265, 16.248], [4.036, 3.463, 13.894], [0.327, 5.918, 12.825], [7.44, 5.947, 19.769], [2.209, 6.315, 18.073], [7.741, 1.012, 12.86], [5.862, 1.844, 14.128], [8.795, 3.179, 18.888], [2.053, 8.903, 17.955], [7.512, 1.194, 16.235], [6.296, 9.563, 14.293]]}, "structure_after_r2SCAN": {"cell_angstrom": [10.5, 10.5, 29.0], "elements": "O Si Si O O O Si O O O O Si O Si Si O Si Si O O O Si Si O O O O O O O O O Si O O O Si Si O O O Si O O O O Si O Si O Si O O O O Si O O Si Si O O Si Si O O Si O Si O O O Hf O O Hf O O Hf O O O Hf Hf Hf O O Hf O O Hf O O Hf O O O Hf O O O O O O Hf Hf O O O O O O O O O O O Hf Hf O O O O O O Hf Hf O O Hf O O Hf Hf Hf O O O O Hf O Hf Hf Hf Lu O Lu Lu O Lu Lu O O O Pm Lu O O Pm O O O O O", "tags": "11011110011110101111101110110111100101000000001100000110011111001001000012212211222112212211122211111112211121121222122111212212221122222111122111111111111111111111", "positions_angstrom": [[1.708, 2.808, 9.594], [2.093, 8.327, 9.299], [0.545, 3.571, 8.796], [0.879, 2.288, 11.927], [9.99, 4.142, 9.925], [8.384, 2.71, 11.662], [3.35, 6.372, 14.584], [4.433, 6.752, 5.209], [5.133, 9.379, 5.705], [7.225, 9.31, 9.323], [4.851, 5.47, 9.44], [8.425, 6.794, 11.202], [7.064, 7.372, 11.726], [8.955, 9.348, 6.846], [2.694, 1.081, 15.266], [5.259, 4.156, 5.265], [10.406, 9.055, 11.524], [9.232, 7.545, 15.298], [9.903, 1.451, 14.016], [2.754, 4.942, 15.074], [8.756, 5.29, 11.77], [8.358, 6.497, 8.1], [3.919, 9.831, 11.113], [4.691, 5.988, 13.716], [2.161, 7.062, 13.666], [4.256, 7.725, 7.647], [8.788, 6.747, 9.629], [0.454, 9.589, 12.892], [6.817, 6.023, 8.023], [1.758, 4.732, 11.546], [9.694, 7.6, 11.87], [9.878, 6.232, 14.597], [6.181, 0.101, 9.299], [9.848, 2.943, 7.822], [9.446, 10.3, 8.06], [3.364, 9.229, 9.698], [4.066, 5.213, 5.643], [2.046, 3.185, 11.169], [5.896, 3.523, 7.676], [5.955, 1.586, 5.75], [10.474, 4.151, 5.533], [6.244, 3.152, 6.13], [1.408, 8.662, 7.883], [2.59, 8.597, 5.642], [10.284, 9.016, 5.92], [8.441, 7.936, 7.42], [8.58, 3.976, 10.738], [9.307, 10.087, 10.826], [6.064, 0.06, 6.364], [7.864, 3.404, 5.943], [1.165, 8.214, 6.35], [2.559, 4.74, 5.196], [1.379, 4.453, 7.699], [7.497, 1.132, 9.471], [3.554, 2.898, 11.643], [1.242, 4.994, 6.147], [0.971, 6.608, 6.179], [2.55, 6.755, 9.268], [0.604, 2.427, 13.499], [8.527, 10.338, 9.407], [5.262, 0.159, 10.613], [7.225, 4.239, 9.85], [9.262, 3.897, 6.608], [3.867, 6.323, 8.436], [2.815, 0.103, 11.922], [5.434, 0.229, 7.864], [4.122, 8.143, 6.048], [0.984, 8.571, 10.44], [6.134, 4.733, 8.737], [9.126, 5.378, 7.249], [7.634, 10.082, 6.207], [3.843, 5.244, 7.242], [2.286, 4.974, 19.439], [5.778, 7.438, 21.703], [5.777, 10.161, 21.509], [0.397, 1.987, 18.227], [9.277, 7.437, 21.701], [7.529, 4.952, 23.464], [5.699, 0.647, 15.277], [7.535, 0.756, 19.687], [9.28, 10.161, 21.51], [0.527, 2.511, 23.514], [9.278, 3.659, 23.091], [9.502, 4.78, 19.278], [0.586, 7.484, 18.045], [4.027, 4.952, 23.464], [9.276, 2.187, 21.701], [7.276, 7.29, 18.012], [4.027, 7.76, 23.516], [7.527, 2.51, 23.519], [9.222, 9.728, 19.48], [2.22, 1.032, 18.084], [9.468, 0.433, 17.757], [9.279, 8.908, 23.093], [0.528, 7.76, 23.516], [0.528, 10.202, 23.466], [8.768, 8.874, 14.46], [3.949, 7.439, 17.816], [0.713, 2.862, 16.533], [5.75, 0.597, 17.574], [6.213, 3.137, 18.304], [9.143, 8.07, 18.332], [4.014, 8.781, 19.505], [0.526, 4.952, 23.464], [2.278, 3.658, 23.09], [5.614, 4.758, 19.322], [7.315, 8.692, 19.684], [1.462, 0.092, 15.531], [7.527, 10.201, 23.466], [4.136, 0.791, 19.878], [0.024, 8.166, 16.199], [9.279, 4.912, 21.506], [3.814, 3.724, 19.202], [2.278, 10.16, 21.509], [5.778, 4.912, 21.508], [5.778, 2.187, 21.704], [0.584, 8.832, 19.619], [5.778, 3.658, 23.091], [7.527, 6.323, 21.99], [3.822, 7.41, 15.749], [2.134, 2.136, 14.138], [0.431, 0.782, 19.94], [2.278, 2.186, 21.701], [3.8, -0.027, 14.719], [4.028, 2.511, 23.517], [4.027, 1.072, 21.992], [7.583, 1.688, 17.838], [7.528, 7.76, 23.518], [2.277, 4.912, 21.508], [2.278, 8.908, 23.092], [0.788, 3.609, 19.382], [5.722, 8.527, 17.66], [0.527, 6.322, 21.99], [5.778, 8.908, 23.093], [0.526, 1.072, 21.991], [2.277, 7.438, 21.7], [4.028, 10.202, 23.467], [4.302, 8.633, 12.186], [0.536, 6.151, 19.879], [2.289, 9.977, 19.384], [3.989, 6.169, 19.828], [7.527, 1.072, 21.992], [4.027, 6.323, 21.99], [5.708, 9.86, 19.34], [9.832, -0.124, 15.545], [0.29, 3.965, 13.89], [0.702, 4.804, 15.859], [5.866, 7.856, 13.301], [5.582, 5.98, 17.803], [2.433, 9.264, 13.524], [4.167, 2.007, 18.105], [7.895, 7.102, 16.149], [10.002, 5.619, 17.58], [3.852, 2.032, 15.972], [4.174, 3.561, 13.593], [0.47, 5.816, 12.728], [7.582, 5.719, 19.562], [2.197, 6.017, 17.717], [7.862, 1.091, 12.983], [5.965, 2.104, 13.977], [8.976, 3.026, 18.447], [2.277, 8.646, 17.785], [7.71, 1.089, 15.878], [6.344, 9.866, 13.968]]}, "notes_on_the_results": {"known_limit": "Where our DFT code holds a lanthanide's 4f shell in the core, it uses pslibrary's PAW files with an added f projector. That projector was set by agreement with VASP, so a repeat in VASP isn't wholly independent. "}, "run_times": ["melt and quench of 2 cells with the learned potential PET-MAD, 64 runs (164 atoms): 2,552 to 5,030 s each on 4 vCPUs (AMD EPYC, Intel Xeon).", "r²SCAN relaxation in our DFT code, 128 runs (164 atoms): 147 to 1,136 s each on 16 vCPUs (AMD EPYC, Intel Xeon).", "HSE06 single point in our DFT code, 4 runs (164 atoms): 464 to 1,301 s each on 16 vCPUs (AMD EPYC, Intel Xeon)."]}